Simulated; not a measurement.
{"formula": "CaPdAl5", "space_group": "P4/mmm", "property": "orbital make-up of the electronic states", "method": {"name": "r²SCAN, with Löwdin's projections of the states", "program": "our DFT code", "known_error": "In our tests on 61 crystals, our DFT code and VASP agreed within 0.05 eV on a centre and 1 point on a share nine times in ten, but another choice of orbitals often changes a share by 10 to 60% of itself, and typically moves a centre by 0.1 eV, or by 0.3 for an early metal's d and 0.7 for a metal's p."}, "notes": ["Our DFT code projects the states on free atoms' orbitals, made orthogonal by Löwdin's method, and our own script averages over energy, so counts and shares are approximate.", "A shell's centre is the mean energy of the middle 80% of its filled states, over all its element's atoms, and its marks are the means around their 10% and 90% points. Its count includes its share of the bonds, so a formally empty shell has one too.", "Energies are from the Fermi level, and states are counted down to −12 eV, or −17 for Al 3p. A shell may have gaps between its marks, so its centre is a mean and needn't be a level. Weight in a distant band can pull a mark far out, and the centre too.", "Densities of states are of both spins, and are converged to about 5%, except beside narrow peaks and in dips. Those at the Fermi level are averaged over about 0.1 eV, so beside a steep edge they take in its tail.", "The rest of the states lies in shells that aren't named, such as most elements' outer s, or in no orbital, as between the atoms. Most metals' empty p shells aren't projected on, so their neighbours' counts and shares take in part of that weight.", "The empty d shell of Ca is projected on for the shares, and not for the counts.", "The d shell of Ca is wide enough to take in part of the neighbours' states, so its weight at the Fermi level can be too high."], "values": {"filled_shells": {"Pd 4d": {"electrons_per_atom": 9.3, "centre_eV": -4.75, "lower_mark_eV": -6.0, "upper_mark_eV": -3.2}, "Al 3p": {"electrons_per_atom": 2.2, "centre_eV": -3.24, "lower_mark_eV": -7.1, "upper_mark_eV": -0.7}}, "states_at_the_fermi_level_per_eV_per_atom": 0.26, "mean_states_per_eV_per_atom_in_ranges_from_the_fermi_level": {"−1.5 to 0 eV": 0.34, "−0.3 to 0 eV": 0.27, "0 to 0.3 eV": 0.25, "0 to 1.5 eV": 0.34}, "shares_at_the_fermi_level_percent": {"Al 3p": 61, "Ca 3d": 17, "Pd 4d": 7, "the rest": 15}, "states_at_the_fermi_level_per_eV_per_atom_of_its_element": {"Ca 3d": 0.31, "Pd 4d": 0.12, "Al 3p": 0.23}}, "structure": {"cell": {"a": 4.324, "c": 6.868}, "sites": [["Ca", "1a", 0, 0, 0], ["Pd", "1b", 0, 0, 0.5], ["Al", "1c", 0.5, 0.5, 0], ["Al", "4i", 0, 0.5, 0.2988]], "relaxed_in": "r²SCAN", "starting_structure": "a calculated one from the Alexandria database"}, "ground_state": {"method": "r²SCAN", "program": "our DFT code", "energy_above_hull_meV_per_atom": 93, "magnetic_order": "none"}, "notes_on_the_results": {"notes": ["Within 1.5 eV of the Fermi level the density of states, per eV and atom and averaged over about 0.1 eV, is highest (0.52) at +1.25 eV. Within 1.5 eV of the Fermi level it is lowest (0.24) at +0.20 eV."]}, "run_times": {"this_property": ["Our DFT code, r²SCAN single point with density of states, 2 runs (7 atoms, 320 k-points, 2,250-point k-mesh for the density of states): 22 to 23 s each on 4 vCPUs (AMD EPYC).", "Of these, the runs added for the analysis of the shells (methods run: r²SCAN) used 92 vCPU-seconds.", "Of these, the runs added for the analysis of the Fermi level (methods run: r²SCAN) used 88 vCPU-seconds.", "A calculation may also rest on runs that weren't added for it."]}}